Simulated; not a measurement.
{"formula": "KLaS2", "space_group": "R-3m", "property": "point defect", "of": {"defect": "F on S's site"}, "method": {"name": "r²SCAN+rVV10 supercell at one k-point, searched from several starting structures in PBEsol, corrected for its size, and set against HSE06's band edges", "program": "VASP 6.6.1, with our DFT code for the band edges and the permittivity, and pydefect 0.10.1 for the correction"}, "notes": ["Charges from +1 to −1 were calculated, in a supercell of 48 atoms whose images lie 11.5 Å apart. There, at one mean-value k-point, away from Γ, VASP relaxed ten defect structures with PBEsol, and then, with r²SCAN+rVV10, the best at each charge that the defect held. A relaxation stops, often at its first step in the second functional, once it is predicted to gain under 4 meV more in the first or 8 meV in the second, and that gain is counted. One that runs out of steps may have up to 50 meV left. The size correction (after Kumagai and Oba) uses a static permittivity of 7.2 to 13.9 by axis.", "The remaining notes are on the crystal's structure and ground state.", "The gap in r²SCAN+rVV10 is typically 20 to 30% too narrow, by our tests."], "caution": "Some of these results are doubtful; see the notes after them.", "values": {"host_band_gap_eV": 3.49, "stable_charges": [1, 0], "transition_levels": [{"charges": "+1/0", "above_valence_band_eV": 3.42, "below_conduction_band_eV": 0.07, "kind": "shallow donor"}], "formation_energy_with_fermi_level_at_valence_band_top_eV": {"+1": -2.15, "0": 1.26}, "formation_energy_with_fermi_level_in_mid_gap_eV": -0.41, "growth_for_these_energies": {"favours_the_defect": "most", "chemical_potentials_from_elements_at_0_K_eV": {"F": -5.74, "S": -3.69}, "in_equilibrium_with": ["solid KF from the Materials Project", "solid LaS from the Materials Project"]}}, "structure": {"cell": {"a": 4.273, "c": 21.747}, "sites": [["K", "3a", 0, 0, 0], ["La", "3b", 0, 0, 0.5], ["S", "6c", 0, 0, 0.2374]], "relaxed_in": "r²SCAN+rVV10", "starting_structure": "a measured one from the Crystallography Open Database"}, "ground_state": {"method": "r²SCAN+rVV10", "program": "our DFT code", "energy_above_hull_meV_per_atom": 0, "magnetic_order": "none"}, "notes_on_the_results": {"notes": ["Aligned by the mean electrostatic potential, HSE06's valence-band top lies 0.34 eV below r²SCAN+rVV10's, and its conduction-band bottom 0.20 eV above r²SCAN+rVV10's, whose gap is 2.95 eV with the supercell's settings. Unless it is said below, a deep level stays put while those edges move, so its depth changes by that edge's shift.", "The level (+1/0) is shallow: no deeper state of its electron was found by a search that began in PBEsol, and a hydrogen-like model with a calculated band mass of 0.66 free-electron masses binds it by roughly 0.072 eV.", "At a charge of +1, it has 3 La at 2.60 to 2.63 Å, where S had 3 La at 2.91 Å and 3 K at 3.23 Å (of which 3 K are now 3.84 Å away), and lies 0.7 Å off the site.", "Much of the conduction-band bottom lies on La, whose 4f levels r²SCAN+rVV10 misplaces, so the defect's levels are less sure than usual. At a charge of −1 the extra electrons spread widely from each of the search's usual starting structures that settled in PBEsol, whose conduction band lies too low. So four distorted starting structures were relaxed again at a k-point where that band lies 0.21 eV higher. None gave a settled structure with those electrons localised in the gap. A DX centre isn't ruled out.", "F₂ is taken as no richer than at 1000 K and 1 bar, and all else is at 0 K. With the Fermi level less than 2.15 eV above the valence-band top its energy is below zero, so it would form until it had pushed the Fermi level back.", "Only the nearest neighbours are listed, so longer bonds may be left out. HSE06 often makes so wide a gap too narrow, by a few tenths of an eV or, in the widest, by over 2 eV, so levels may lie further from one edge or both than is given, and one just inside the true gap may be missed. The edges' error also passes into the formation energies of charged states, and of those with a shallow or localised carrier."], "on_the_method": {"known_error": "Twenty donors' levels were 0.15 eV from measured ones on average, but the seven deeper than 0.1 eV were 0.4 off and the worst 1.4; formation energies were 0.5 eV off for Schottky and Frenkel pairs, nearly all in halides, and a like calculation of neutral oxygen vacancies was 0.8 eV off."}}, "run_times": {"this_property": ["Our DFT code, r²SCAN single point, 2 runs (4 atoms): 4 s (108 k-points) and 5 s (392 k-points) on 4 vCPUs (AMD EPYC).", "Our DFT code, r²SCAN single point with band energies, 2 runs (4 atoms, 108 k-points): 5 s (bands at 68 k-points) and 6 s (bands at 8 k-points) on 4 vCPUs (AMD EPYC).", "Our DFT code, HSE06 single point with band energies (4 atoms, 108 k-points, bands at 1 k-point): 20 s on 16 vCPUs (Intel Xeon).", "Our DFT code, r²SCAN single point with band energies (4 atoms, 196 k-points, bands at 4 k-points): 5 s on 4 vCPUs (Intel Xeon).", "Our DFT code, r²SCAN DFPT Γ-point phonons, permittivity and Born charges with their ground state (4 atoms, 108 k-points, further k-points of its own for the field's response): 33 s on 4 vCPUs (Intel Xeon).", "pydefect, finite-size charge corrections, 9 runs: 2 to 3 s each on 4 vCPUs (AMD EPYC), summing to 20 s.", "Its runs, timed or not, include those on the perfect crystal, and any on an element, but not those behind its hull of competing phases."]}}